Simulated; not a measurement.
{"material": "amorphous SiO₂/largely crystalline HfO₂ with an oxide layer of 75% C and 25% Dy", "family": "dipole layers between amorphous silica and largely crystalline hafnia", "design": {"dopant": "Dy", "codopant": "C", "share": 75}, "added_cations_1e14_per_cm2": {"C": 5.44, "Dy": 1.81}, "method": "Learned potentials made this structure. NEP89 quenched the two films, and PET-MAD relaxed them, and then, with every mass set to 25 u, melted the middle of the stack at 5000 K, held it at 3200 K for 4.5 ps, cooled it to 1400 K in 9 ps and then to 100 K, and relaxed it. r²SCAN in our DFT code at 500 eV (PAW, Γ point, dipole correction) then relaxed it for up to 12 steps, towards 0.12 eV/Å. Atoms tagged 0 stayed where the potentials put them, and those tagged 2 moved as one body. The undoped stacks' and crystalline oxides' values were calculated beforehand in our DFT code, with the same PAW files. A threshold shift is the vacuum step of a blank, which is the same stack with a layer of HfO₂, less this stack's. The learned potential is poor for open 4f shells, so it melted Y in place of Dy, and only the DFT relaxation tells the two apart. There Dy is trivalent, with its 4f electrons held in the core, so their levels are left out of the gap. In trials with C alone, no chain of bonds joined the silica to the hafnia in 12 of 16 cells. The shift of such a cell is that of two separate faces with the oxide between them, and not of a bonded gate stack. About half of the carbon was free CO₂.", "check_against_measurements": "This method missed its check: for six elements, differences between mean shifts were 0.32 V off, where 0.25 was allowed and predicting no change gives 0.44. That supports a large change's direction, and not its size. The other quantities are unchecked. No measured shift was compared for C. Measured with Dy alone, in other stacks: about −0.25 V from a 1 nm cap, of which an unknown share reached the interface (Van Elshocht et al., Journal of Vacuum Science and Technology B 27, 209, 2009).", "limits": "There is no silicon channel, gate metal or fixed charge, and the layer was put at the interface by hand. The potentials have no explicit long-range electrostatics. PET-MAD's energies favour large dipoles more than r²SCAN's do, so it probably exaggerates differences between layers. The slab's free faces can set its gap. The melt's height is fixed by an assumed volume for each oxide, which the added thickness mostly repeats.", "note": "This is one small glass. Its step scatters from glass to glass by 0.6 to 1.2 V, depending on the layer, so only the mean of many is a prediction. A state's shares are as our DFT code divides it among the atoms, and another division would give other shares.", "caution": "Some of these results are doubtful; see the notes after them.", "zero_of_the_shifts": "The blank only adds HfO₂ to HfO₂, which should shift nothing, yet its vacuum step lies 0.26 ± 0.05 V from that of the stack with no layer, for an unknown cause. So the zero of these shifts is unsure by about that much, and those from the blank were mostly more negative than the measured ones.", "r2SCAN": {"vacuum_step_hafnia_less_silica_eV": 0.019, "slab_gap_eV": 3.711, "highest_filled_state_shares": {"O": 0.94, "Si": 0.0, "Hf": 0.05, "Dy": 0.0, "C": 0.0}, "lowest_empty_state_shares": {"O": 0.5, "Si": 0.07, "Hf": 0.0, "Dy": 0.09, "C": 0.34}, "threshold_shift_V": -1.481, "largest_force_left_eV_per_angstrom": 0.89, "dopants": {"C": {"effective_coordination_number": 2.4, "oxygen_bond_angstrom": 1.22, "share_of_its_oxygens_on_Si": 0.2, "share_of_its_oxygens_on_Hf": 0.2}, "Dy": {"effective_coordination_number": 4.19, "oxygen_bond_angstrom": 2.202, "share_of_its_oxygens_on_Si": 0.3, "share_of_its_oxygens_on_Hf": 0.5}}, "Si_O_Si_bridges": 45, "oxygens_on_one_Si": 6, "O_O_bonds": 0}, "structure_from_the_learned_potentials": {"cell_angstrom": [10.5, 10.5, 30.0], "elements": "O Si O O O O O O O O O O O Si Si Si O O Si Si O O O O Si Si O Si Si O Si O Si O O O O Si O Si Si O O O Si O O O O O Si O O O O O O O Si O Si O Si O O Si Si Si Si O O O Hf O O Hf Hf O O O O O O O O O O O O Hf O O O Hf O Hf O O O O O O Hf O Hf O O Hf Hf Hf O O Hf O O O Hf Hf O O O O Hf O Hf Hf O Hf O Hf O Hf O O Hf Hf O O O Hf O O O Hf O O Dy C Dy O C O C O O C O O O O O O C O O C O", "tags": "01100111000100001100110111110001100100111000001010010110000111100011001111121122222111212221111211212221112211212222112211212122112221122211121211111111111111111111111", "positions_angstrom": [[9.02, 7.674, 6.107], [8.85, 8.578, 12.294], [3.655, 8.06, 10.697], [6.569, 7.898, 8.717], [5.704, 0.952, 7.759], [9.826, 0.982, 10.78], [8.006, 5.692, 11.866], [4.988, 9.769, 12.107], [7.184, 9.766, 6.17], [5.627, 4.313, 5.541], [6.888, 3.154, 7.426], [9.0, 3.393, 12.669], [9.786, 10.264, 6.067], [10.114, 6.482, 6.446], [3.222, 9.884, 6.388], [6.782, 3.162, 5.798], [7.72, 9.73, 12.592], [2.876, 5.62, 12.896], [4.653, 4.762, 6.807], [9.652, 3.538, 6.082], [5.755, 6.043, 10.453], [1.521, 6.758, 10.803], [3.261, 10.345, 7.94], [5.663, 2.648, 9.808], [6.385, 5.493, 11.846], [2.26, 7.837, 9.817], [1.751, 9.381, 9.672], [1.716, 5.447, 11.756], [9.175, 4.836, 8.704], [6.327, 1.685, 5.307], [5.993, 0.391, 6.235], [6.87, 10.014, 10.154], [3.694, 8.802, 12.136], [0.166, 2.249, 5.94], [3.303, 5.57, 6.383], [0.208, 5.31, 12.406], [5.41, 5.811, 7.773], [2.508, 6.942, 6.8], [3.737, 7.95, 13.498], [5.509, 2.593, 11.408], [7.724, 8.822, 9.435], [2.224, 7.022, 8.392], [3.272, 8.268, 6.307], [9.987, 6.098, 8.038], [8.67, 9.215, 6.598], [1.891, 0.118, 5.766], [8.54, 8.148, 10.722], [4.352, 3.371, 7.644], [6.43, 1.393, 11.967], [10.084, 5.055, 5.635], [0.534, 0.724, 6.47], [9.632, 4.366, 10.208], [1.067, 7.062, 6.088], [2.09, 4.071, 10.955], [6.12, 3.925, 12.024], [8.748, 9.251, 8.219], [8.274, 3.358, 5.226], [9.363, 3.619, 7.665], [5.638, 2.512, 8.232], [3.988, 2.428, 11.868], [6.479, 10.313, 11.704], [5.579, 6.25, 13.006], [9.322, 4.748, 11.768], [4.597, 10.316, 5.667], [0.81, 0.624, 8.099], [6.348, 6.304, 8.973], [2.429, 2.524, 11.407], [4.102, 6.36, 13.726], [2.168, 0.381, 8.989], [7.698, 5.417, 8.968], [8.852, 7.7, 13.643], [2.412, 1.542, 10.057], [0.323, 7.338, 18.508], [7.194, 1.635, 17.117], [7.122, 3.469, 21.126], [1.971, 0.767, 24.341], [5.563, 9.978, 20.562], [2.479, 0.86, 19.716], [3.72, 7.165, 24.773], [3.72, 9.972, 24.714], [7.219, 9.974, 24.721], [7.222, 1.916, 24.772], [3.721, 4.723, 24.719], [0.687, 9.928, 13.936], [8.631, 3.433, 19.049], [3.687, 5.778, 20.871], [8.961, 4.77, 22.765], [2.035, 4.086, 19.229], [8.969, 7.491, 22.958], [8.97, 0.769, 24.344], [5.469, 10.018, 22.76], [3.364, 3.953, 17.519], [0.278, 3.877, 21.218], [9.961, 10.437, 17.519], [1.816, 7.439, 19.929], [1.971, 6.017, 24.346], [7.227, 6.815, 16.915], [10.28, 5.954, 19.822], [8.96, 10.018, 22.76], [7.257, 0.703, 20.903], [7.218, 4.725, 24.727], [5.47, 4.769, 22.764], [5.472, 0.768, 24.345], [8.766, 9.487, 16.236], [3.661, 2.418, 19.397], [8.934, 0.66, 19.057], [3.72, 1.913, 24.771], [0.221, 3.354, 23.246], [1.975, 9.519, 20.358], [1.766, 5.492, 20.79], [1.968, 4.765, 22.763], [3.021, 0.618, 15.575], [3.722, 8.603, 23.243], [1.971, 2.239, 22.954], [5.471, 7.49, 22.96], [1.968, 10.014, 22.758], [5.46, 4.958, 20.528], [8.98, 4.6, 20.569], [0.218, 9.973, 24.711], [0.221, 7.165, 24.771], [5.336, 6.253, 18.816], [8.985, 8.314, 18.996], [0.221, 8.602, 23.242], [3.798, 9.056, 21.064], [7.221, 3.359, 23.248], [8.784, 9.806, 20.596], [7.222, 7.167, 24.774], [3.721, 3.354, 23.245], [0.143, 9.196, 21.14], [8.655, 7.641, 15.689], [0.222, 1.914, 24.77], [8.969, 6.02, 24.349], [5.473, 2.241, 22.96], [7.346, 5.956, 20.359], [7.031, 7.428, 18.937], [5.472, 6.018, 24.349], [8.971, 2.242, 22.958], [0.219, 4.724, 24.717], [7.191, 8.64, 21.077], [7.168, 2.197, 19.518], [5.607, 3.606, 18.902], [1.97, 7.488, 22.956], [5.218, 1.132, 19.407], [7.22, 8.608, 23.246], [0.016, 9.008, 12.034], [5.951, 1.073, 15.248], [0.343, 1.581, 14.352], [3.301, 10.115, 16.093], [5.346, 5.271, 16.98], [7.799, 4.285, 14.403], [6.591, 1.338, 16.164], [4.29, 5.924, 15.242], [0.954, 9.485, 12.8], [2.171, 9.553, 12.32], [5.983, 9.057, 18.871], [8.453, 3.36, 13.939], [8.509, 1.502, 8.95], [10.228, 7.058, 16.6], [3.591, 9.131, 16.625], [3.965, 3.252, 21.082], [0.918, 9.349, 18.412], [8.766, 2.27, 14.537], [9.182, 1.249, 9.852], [1.499, 2.09, 12.624], [0.312, 1.243, 16.441], [2.41, 4.639, 18.083], [1.917, 5.703, 17.681]]}, "structure_after_r2SCAN": {"cell_angstrom": [10.5, 10.5, 30.0], "elements": "O Si O O O O O O O O O O O Si Si Si O O Si Si O O O O Si Si O Si Si O Si O Si O O O O Si O Si Si O O O Si O O O O O Si O O O O O O O Si O Si O Si O O Si Si Si Si O O O Hf O O Hf Hf O O O O O O O O O O O O Hf O O O Hf O Hf O O O O O O Hf O Hf O O Hf Hf Hf O O Hf O O O Hf Hf O O O O Hf O Hf Hf O Hf O Hf O Hf O O Hf Hf O O O Hf O O O Hf O O Dy C Dy O C O C O O C O O O O O O C O O C O", "tags": "01100111000100001100110111110001100100111000001010010110000111100011001111121122222111212221111211212221112211212222112211212122112221122211121211111111111111111111111", "positions_angstrom": [[9.02, 7.674, 6.107], [8.991, 8.641, 12.127], [3.711, 8.124, 10.615], [6.569, 7.898, 8.717], [5.704, 0.952, 7.759], [9.785, 1.057, 10.974], [8.041, 5.684, 11.811], [5.087, 9.743, 12.094], [7.184, 9.766, 6.17], [5.627, 4.313, 5.541], [6.888, 3.154, 7.426], [9.066, 3.536, 12.856], [9.786, 10.264, 6.067], [10.114, 6.482, 6.446], [3.222, 9.884, 6.388], [6.782, 3.162, 5.798], [7.874, 9.793, 12.482], [2.985, 5.589, 12.758], [4.653, 4.762, 6.807], [9.652, 3.538, 6.082], [5.745, 6.016, 10.428], [1.554, 6.833, 10.798], [3.261, 10.345, 7.94], [5.721, 2.671, 9.798], [6.422, 5.51, 11.815], [2.293, 7.872, 9.794], [1.747, 9.404, 9.664], [1.804, 5.473, 11.654], [9.175, 4.836, 8.704], [6.327, 1.685, 5.307], [5.993, 0.391, 6.235], [6.884, 10.038, 10.121], [3.752, 8.833, 12.079], [0.166, 2.249, 5.94], [3.303, 5.57, 6.383], [0.309, 5.286, 12.32], [5.41, 5.811, 7.773], [2.508, 6.942, 6.8], [3.719, 7.936, 13.4], [5.538, 2.616, 11.394], [7.715, 8.839, 9.404], [2.224, 7.022, 8.392], [3.272, 8.268, 6.307], [9.987, 6.098, 8.038], [8.67, 9.215, 6.598], [1.891, 0.118, 5.766], [8.598, 8.157, 10.612], [4.352, 3.371, 7.644], [6.454, 1.413, 11.958], [10.084, 5.055, 5.635], [0.534, 0.724, 6.47], [9.63, 4.334, 10.205], [1.067, 7.062, 6.088], [2.214, 4.187, 10.73], [6.147, 3.944, 12.024], [8.748, 9.251, 8.219], [8.274, 3.358, 5.226], [9.363, 3.619, 7.665], [5.638, 2.512, 8.232], [4.0, 2.477, 11.782], [6.55, 10.333, 11.688], [5.654, 6.356, 12.922], [9.377, 4.775, 11.768], [4.597, 10.316, 5.667], [0.81, 0.624, 8.099], [6.348, 6.304, 8.973], [2.481, 2.645, 11.234], [4.156, 6.37, 13.625], [2.168, 0.381, 8.989], [7.698, 5.417, 8.968], [9.009, 7.642, 13.353], [2.474, 1.597, 9.949], [0.593, 7.231, 17.882], [7.24, 1.075, 16.67], [7.38, 3.28, 20.417], [2.218, 0.58, 23.619], [5.792, 9.848, 19.845], [2.687, 0.728, 19.058], [3.968, 6.978, 24.05], [3.967, 9.785, 23.991], [7.466, 9.787, 23.999], [7.469, 1.729, 24.049], [3.968, 4.536, 23.996], [0.668, 10.285, 13.628], [8.803, 3.337, 18.269], [3.946, 5.641, 20.219], [9.208, 4.583, 22.043], [2.308, 3.95, 18.578], [9.217, 7.304, 22.235], [9.217, 0.582, 23.621], [5.716, 9.831, 22.037], [3.565, 3.696, 16.835], [0.506, 3.685, 20.488], [10.397, 10.492, 16.955], [2.116, 7.28, 19.221], [2.218, 5.83, 23.623], [7.522, 6.693, 16.404], [10.515, 5.833, 19.164], [9.207, 9.831, 22.037], [7.502, 0.521, 20.161], [7.466, 4.538, 24.004], [5.717, 4.582, 22.042], [5.719, 0.581, 23.623], [9.122, 9.612, 15.719], [3.869, 2.264, 18.687], [9.346, 0.591, 18.488], [3.968, 1.726, 24.049], [0.469, 3.167, 22.523], [2.24, 9.374, 19.706], [2.031, 5.352, 20.102], [2.216, 4.578, 22.041], [3.167, 1.63, 14.506], [3.97, 8.416, 22.52], [2.219, 2.052, 22.231], [5.718, 7.303, 22.238], [2.215, 9.827, 22.036], [5.691, 4.784, 19.857], [9.237, 4.433, 19.85], [0.466, 9.786, 23.989], [0.469, 6.978, 24.049], [5.626, 6.07, 18.186], [9.217, 8.18, 18.278], [0.468, 8.415, 22.519], [4.056, 8.89, 20.36], [7.468, 3.172, 22.526], [9.052, 9.652, 19.9], [7.469, 6.98, 24.051], [3.969, 3.167, 22.523], [0.389, 8.955, 20.42], [8.907, 7.709, 15.362], [0.47, 1.727, 24.048], [9.217, 5.832, 23.626], [5.72, 2.054, 22.237], [7.59, 5.785, 19.776], [7.25, 7.292, 18.409], [5.719, 5.831, 23.627], [9.218, 2.055, 22.235], [0.467, 4.536, 23.994], [7.433, 8.474, 20.344], [7.398, 2.055, 18.82], [5.859, 3.445, 18.181], [2.218, 7.301, 22.233], [5.432, 1.004, 18.749], [7.468, 8.421, 22.523], [0.149, 9.054, 11.872], [6.206, -0.018, 14.894], [0.162, 1.904, 13.994], [3.253, 11.197, 15.208], [5.84, 5.013, 16.385], [7.504, 4.29, 14.408], [6.739, 0.498, 15.782], [4.384, 5.86, 15.086], [1.029, 9.664, 12.616], [2.288, 9.672, 12.254], [6.18, 8.909, 18.165], [8.237, 3.386, 14.008], [8.505, 1.622, 9.127], [10.556, 7.007, 15.954], [3.371, 10.272, 15.91], [4.222, 3.098, 20.365], [1.221, 9.235, 17.772], [8.463, 2.263, 14.519], [9.153, 1.348, 10.041], [1.431, 2.306, 12.349], [0.65, 1.447, 15.961], [2.641, 4.436, 17.381], [2.11, 5.466, 16.95]]}, "notes_on_the_results": {"known_limit": "Where our DFT code holds a lanthanide's 4f shell in the core, it uses pslibrary's PAW files with an added f projector. That projector was set by agreement with VASP, so a repeat in VASP isn't wholly independent. "}, "run_times": ["melt and quench of 2 cells with the learned potential PET-MAD, 64 runs (167 atoms): 2,157 to 5,094 s each on 4 vCPUs (AMD EPYC, Intel Xeon).", "r²SCAN relaxation in our DFT code, 122 runs (167 atoms): 182 to 1,385 s each on 16 vCPUs (AMD EPYC, Intel Xeon).", "HSE06 single point in our DFT code, 4 runs (167 atoms): 470 to 719 s each on 16 vCPUs (AMD EPYC).", "r²SCAN relaxation in our DFT code (167 atoms): 643 s on 16 vCPUs (AMD EPYC)."]}